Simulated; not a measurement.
{"formula": "Y2ZnSi2", "space_group": "C2/m", "property": "electric field gradients and quadrupole couplings", "method": {"name": "r²SCAN", "program": "dft", "known_error": "In our tests on 74 crystals, 83 quadrupole couplings of various elements lay typically 10% from the measured ones, and within 25% four times in five, though small ones can be far off."}, "notes": ["The gradients are for atoms at rest. Vzz is the tensor's principal value of largest size. A coupling is the size of eQVzz/h, for the isotope's tabulated quadrupole moment Q (Stone, IAEA, INDC(NDS)-0833, 2021). A site's number counts its element's sites in the structure's order."], "caution": "Some of these results are doubtful; see the notes after them.", "values": {"sites": {"Y1": {"Vzz_1e21_V_per_m2": 2.82, "asymmetry": 0.39}, "Y2": {"Vzz_1e21_V_per_m2": 1.61, "asymmetry": 0.77}, "Zn": {"Vzz_1e21_V_per_m2": 1.5, "asymmetry": 0.18, "Vzz_axis": "at 89° to its shortest bond (to Si)", "isotope": "67Zn", "quadrupole_coupling_size_MHz": 4.43, "highest_NQR_line_MHz": 1.32}, "Si1": {"Vzz_1e21_V_per_m2": -0.94, "asymmetry": 0.9}, "Si2": {"Vzz_1e21_V_per_m2": 3.35, "asymmetry": 0.61}}}, "structure": {"cell": {"a": 10.648, "b": 4.177, "c": 10.424, "beta": 118.07}, "sites": [["Y", "4i", 0.1053, 0, 0.41], ["Y", "4i", 0.2905, 0, 0.8469], ["Zn", "4i", 0.4437, 0, 0.1905], ["Si", "4i", 0.0389, 0, 0.9128], ["Si", "4i", 0.3824, 0, 0.3889]], "relaxed_in": "r²SCAN", "starting_structure": "a calculated one from the Alexandria database"}, "ground_state": {"method": "r²SCAN", "program": "dft", "energy_above_hull_meV_per_atom": 61, "magnetic_order": "none"}, "notes_on_the_results": {"notes": ["At Y1, Y2, Si1 and Si2, a coarser mesh of k-points may change the gradient by up to a quarter, or by 0.04 × 10²¹ V/m² where it is small.", "Where the asymmetry is near 1, Vzz's sign and axis say little."]}, "run_times": {"this_property": ["r²SCAN single point with electric field gradients, 2 runs (10 atoms): 15 s (960 k-points) and 27 s (2,304 k-points) on 16 vCPUs (AMD EPYC)."]}}